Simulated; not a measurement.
{"formula": "NaAgCuF5", "space_group": "P-1", "property": "magnetic ground state among collinear orders", "method": {"name": "r²SCAN+U (U = 3 eV on Cu)", "program": "dft", "known_error": "It can choose the wrong order, or give one to a crystal that really has none, and on three antiferromagnets of divalent Cu in our tests, r²SCAN with a U made the strongest coupling 1.3 to 1.9 times the measured one. Its competing phases and elements may have used any of our builds. Put on one zero, their energies agreed within 0.13 meV per atom in nine of ten, but about one magnetic run in fifty ended in another state."}, "notes": ["The moments are spins alone, and a site's is that within a sphere whose radius is about 0.4 of its atom's shortest bond.", "A label such as Cu2 counts that element's sites, in the structure's order.", "Where Cu is beyond divalent, the gap and the moments can be false: r²SCAN with a U gave both to LaCuO₃, whose films are paramagnetic metals (Wang et al., arXiv:2504.07369, 2025).", "With a U, an order of the d orbitals can distort a crystal far more than it really does."], "caution": "Some of these results are doubtful; see the notes after them.", "structure": {"cell": {"a": 5.552, "b": 6.129, "c": 7.138, "alpha": 107.25, "beta": 90.26, "gamma": 113.08}, "sites": [["Na", "2i", 0.3404, 0.638, 0.1669], ["Ag", "2i", 0.317, 0.6947, 0.6758], ["Cu", "1a", 0, 0, 0], ["Cu", "1b", 0, 0, 0.5], ["F", "2i", 0.0827, 0.7109, 0.9201], ["F", "2i", 0.0979, 0.7147, 0.4366], ["F", "2i", 0.1185, 0.0744, 0.7688], ["F", "2i", 0.4019, 0.2551, 0.5144], ["F", "2i", 0.4281, 0.2927, 0.1052]], "relaxed_in": "r²SCAN+U (U = 3 eV on Cu)", "starting_structure": "a calculated one from the Alexandria database"}, "values": {"magnetic_order": "antiferromagnetic", "kind_of_order_is_decided_in_this_method": true, "net_moment_μB_per_formula_unit": 0.0, "site_moments_μB": {"Ag": [0.53, -0.53], "Cu2": [0.83, -0.83], "Cu1": [0.79, -0.79], "F4": [0.14, -0.14], "F5": [0.12, -0.12], "F1": [0.11, -0.11], "F2": [0.03, -0.03]}, "list_of_orders": [{"order": "the ground state's order (spins opposed in none of the Ag–Cu1 pairs at 3.46 Å, all of the Ag–Cu2 pairs at 3.48 Å, all of the Cu1–Cu2 pairs at 3.57 Å, none of the Ag–Cu2 pairs at 3.71 Å and none at 3.91 Å)", "energy_meV_per_magnetic_atom": -12.6}, {"order": "spins opposed in none of the Ag–Cu1 pairs at 3.46 Å, all of the Ag–Cu2 pairs at 3.48 Å, all of the Cu1–Cu2 pairs at 3.57 Å, all of the Ag–Cu2 pairs at 3.71 Å and none at 3.91 Å", "energy_meV_per_magnetic_atom": -12.3}, {"order": "spins opposed in all of the Ag–Cu1 pairs at 3.46 Å, none of the Ag–Cu2 pairs at 3.48 Å, all of the Cu1–Cu2 pairs at 3.57 Å, none of the Ag–Cu2 pairs at 3.71 Å and none at 3.91 Å", "energy_meV_per_magnetic_atom": -11.1}, {"order": "parallel spins", "energy_meV_per_magnetic_atom": 0}, {"order": "Ag opposed to Cu (spins opposed in all of the Ag–Cu1 pairs at 3.46 Å, all of the Ag–Cu2 pairs at 3.48 Å, none of the Cu1–Cu2 pairs at 3.57 Å, all of the Ag–Cu2 pairs at 3.71 Å and all at 3.91 Å)", "energy_meV_per_magnetic_atom": 4.2}]}, "ground_state": {"method": "r²SCAN+U", "program": "dft", "energy_above_hull_meV_per_atom": 35}, "notes_on_the_results": {"notes": ["By their coarse meshes of k-points, the list's energies can be several meV off.", "The crystal's relaxation began in space group C2/c with 16 atoms in the primitive cell, and didn't keep that symmetry.", "Spins are parallel out to 3.46 Å, and opposed in all of the Ag–Cu2 pairs at 3.48 Å and in all of the Cu1–Cu2 pairs at 3.57 Å. The spins form alternating (1 −1 2) layers, 3.0 Å apart. The pairs that F bridges at over 140° are Cu–F–Cu at 3.57 Å (142°), all opposed.", "This is the lowest state found from 34 collinear starts. The list's distances and energies, per Ag or Cu atom, are from rougher runs with fewer k-points, on one structure close to the final one. With the two compared states relaxed and with the full k-points, this state lies 11.4 meV per Ag or Cu atom below parallel spins. The list leaves out further states, from −8.3 up.", "Parallel spins gain 173 meV per Ag or Cu atom by a distortion that changes the crystal's symmetry, to which an opposed order led, and the comparison allows for that.", "The electrons with a U may settle in several states, and this is the lowest that a search found in this cell. The orbitals with a U have less symmetry than the starting structure, and the atoms were free to follow.", "The crystal has moments on Ag, which has no U, and in our tests on such compounds the gap in r²SCAN+U was typically a third of HSE06's."]}}